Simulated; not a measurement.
{"formula": "Sr2Bi2O5", "space_group": "Pnma", "property": "the gap in a hybrid made for molecules, with unscreened exchange at long range", "method": {"name": "a long-range corrected hybrid, starting from the crystal as relaxed in r²SCAN", "program": "dft", "settings": {"hybrid": "LC-wPBE"}, "run_in": "LC-ωPBE", "as_run": ["The DFT code calculated the crystal as relaxed in r²SCAN, with no atom moved, in LC-ωPBE, which has no exact exchange at short range and 100% at long range, on PBE."], "in_general": "CAM-B3LYP (Yanai et al., 2004) and LC-ωPBE (Vydrov and Scuseria, 2006) lack a crystal's screening. Spin–orbit coupling and zero-point motion are left out. Allowing for those, in our tests CAM-B3LYP's gaps were 1 to 3 eV too wide in semiconductors and main-group oxides, and LC-ωPBE's 4 to 5, reaching 5 and 7 with partly filled d shells. CAM-B3LYP was within about 1 eV in alkali halides and alkaline-earth fluorides. The DFT code gives the levels and the moments. Our own scripts find the band edges, taking levels between the k-mesh's points from a like hybrid of shorter range.", "caveats": ["Spin–orbit coupling, which is left out, may narrow this gap. In our tests on 266 insulators with bismuth, pooled over methods from PBE and r²SCAN to hybrids and G₀W₀, it took 0.45 eV off the gap in the median, and up to 1.7.", "It has also been described in Cmcm. This is the ordered structure in its subgroup Pnma."]}, "notes": ["The DFT code calculated the crystal as relaxed in r²SCAN, with no atom moved, in LC-ωPBE, which has no exact exchange at short range and 100% at long range, on PBE."], "values": {"band_gap_by_LC-ωPBE_in_eV": 7.89}, "structure": {"cell": {"a": 14.389, "b": 6.184, "c": 7.671}, "sites": [["Sr", "4c", 0.0533, 0.25, 0.1233], ["Sr", "4c", 0.0661, 0.25, 0.6267], ["Bi", "4c", 0.3089, 0.25, 0.3691], ["Bi", "4c", 0.3162, 0.25, 0.8837], ["O", "4c", 0.2582, 0.25, 0.6283], ["O", "8d", 0.0863, 0.5102, 0.3674], ["O", "8d", 0.0928, 0.511, 0.8821]], "relaxed_in": "r²SCAN", "starting_structure": "a calculated one from the Materials Project"}, "notes_on_the_results": {"notes": ["Band gap (LC-ωPBE): 7.89 eV, indirect, from Γ to a point near k = (0, 0.27, 0). At their nearest, the two edges' k-points lie 0.28 Å⁻¹ apart. The least direct gap is 7.98 eV, at a point near k = (0, 0.2, 0). Spin–orbit coupling, which is left out, may narrow this gap. In our tests on 266 insulators with bismuth, pooled over methods from PBE and r²SCAN to hybrids and G₀W₀, it took 0.45 eV off the gap in the median, and up to 1.7. r²SCAN's own gap is 2.67 eV, and its least direct gap is 2.72 eV. Here k is in the reciprocal axes of the conventional cell."]}, "run_times": {"this_calculation": ["LC-ωPBE single point (36 atoms, 18 k-points): 2.0 min on 32 vCPUs (AMD EPYC).", "The DFT code, double-range-separated hybrid single point with band energies (36 atoms, 18 k-points, bands at 7 k-points): 5.6 min on 32 vCPUs (AMD EPYC).", "Together these used 4.1 vCPU-hours."]}}